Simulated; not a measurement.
{"formula": "KAg5F8", "space_group": "P1", "property": "relaxed structure and formation energy", "method": {"name": "r²SCAN", "program": "dft", "known_error": "On oxides and halides in our tests, it missed measured formation enthalpies by 0.07 eV per atom and volumes by 1% on average. Its competing phases and elements may have used any of our builds. Put on one zero, their energies agreed within 0.13 meV per atom in nine of ten, but about one magnetic run in fifty ended in another state."}, "notes": ["The hull is built from a list of measured and predicted phases of these elements, in the same method. Most of those were relaxed by a learned potential and then loosely by DFT, which in a few left the potential's cell as it was.", "In our tests the cohesive energies of 22 transition metals missed by 0.4 eV per atom on average, and a compound carries its elements' errors in proportion.", "A label such as Ag1 counts that element's sites, in the structure's order.", "The formation energy is relative to bcc K, fcc Ag and F₂ molecules.", "Its gap is called direct or indirect in the zone of the magnetic cell, which is twice as large as the crystal's primitive cell and folds its bands.", "r²SCAN can choose the wrong magnetic order, or give one to a crystal that really has none."], "caution": "Some of these results are doubtful; see the notes after them.", "values": {"formation_energy_eV_per_atom": -1.488, "energy_above_hull_meV_per_atom": 28, "cohesive_energy_eV_per_atom": 3.08, "band_gap_eV": 0.24, "gap_is_direct": false, "least_direct_gap_eV": 0.27, "density_g_per_cm3": 5.71, "volume_Å3_per_atom": 15.17, "magnetic_order": "antiferromagnetic", "kind_of_order_is_decided_in_this_method": true, "net_moment_μB_per_formula_unit": 0.0, "dimensions_of_bonding": 3, "is_polar": true, "nearest_neighbours_Å": {"Ag–F": 2.11, "K–F": 2.61}, "neighbours": {"K": "6 F at 2.61 to 2.65 Å", "Ag1": "7 F at 2.38 to 2.75 Å and 1 Ag at 3.17 Å [1 more F at 3.24 Å]", "Ag2": "6 F at 2.25 to 2.57 Å and 1 Ag at 3.17 Å [AgF₆ octahedron, uneven bonds, angles 76 to 112°]", "Ag3": "6 F (4 at 2.12 to 2.16 and 2 at 2.65 to 2.71 Å) [AgF₆ octahedron, uneven bonds, angles 80 to 101°]", "Ag4": "6 F (4 at 2.11 to 2.15 and 2 at 2.53 to 2.61 Å) [AgF₆ octahedron, uneven bonds, angles 86 to 95°]", "Ag5": "7 F at 2.35 to 2.75 Å", "F1 and F8": "3 Ag (2 at 2.12 to 2.25 and 1 at 2.65 to 2.71 Å, the nearest two 132 to 143° apart) and 1 K at 2.63 Å", "F2": "5 Ag (1 at 2.14 and 4 at 2.46 to 2.75 Å)", "F3": "5 Ag (1 at 2.11 and 4 at 2.42 to 2.57 Å)", "F4": "3 Ag (1 at 2.14, 1 at 2.35 and 1 at 2.73 Å) and 2 K at 2.61 and 2.65 Å", "F5": "3 Ag (1 at 2.14, 1 at 2.47 and 1 at 2.51 Å) and 2 K at 2.64 and 2.65 Å", "F6": "5 Ag at 2.34 to 2.46 Å", "F7": "5 Ag at 2.15 to 2.75 Å"}, "shortest_distances_of_other_pairs_Å": {"K–K": 3.43, "K–Ag": 3.45}, "lowest_mixture_of_other_formulas": [{"formula": "Ag3F4", "space_group": "I-42d", "share_of_atoms": 0.5, "formation_energy_eV_per_atom": -1.241, "structure_is_by_analogy": true}, {"formula": "KAgF3", "space_group": "Pnma", "share_of_atoms": 0.357, "formation_energy_eV_per_atom": -2.045, "structure_is_from": "the Materials Project"}, {"formula": "AgF", "space_group": "P6_3/mmc", "share_of_atoms": 0.143, "formation_energy_eV_per_atom": -1.159, "structure_is_from": "our own calculations"}], "energy_above_that_mixture_meV_per_atom": 28}, "structure": {"cell": {"a": 3.425, "b": 6.801, "c": 9.498, "alpha": 78, "beta": 79.03, "gamma": 86.04}, "sites": [["K", "1a", 0, 0, 0], ["Ag", "1a", 0.1117, 0.3543, 0.6743], ["Ag", "1a", 0.1083, 0.829, 0.6307], ["Ag", "1a", 0.4828, 0.5, 1.002], ["Ag", "1a", 0.72, 0.1847, 0.3735], ["Ag", "1a", 0.7791, 0.6716, 0.3315], ["F", "1a", 0.1353, 0.6945, 0.8659], ["F", "1a", 0.1614, 0.9478, 0.3637], ["F", "1a", 0.262, 0.4073, 0.3938], ["F", "1a", 0.4606, 0.7278, 0.1281], ["F", "1a", 0.5276, 0.2755, 0.8711], ["F", "1a", 0.6394, 0.6008, 0.5891], ["F", "1a", 0.6273, 0.0941, 0.6073], ["F", "1a", 0.8236, 0.2961, 0.1426]], "relaxed_in": "r²SCAN", "before_relaxation": {"source": "a calculated one from the Alexandria database", "space_group": "P1", "cell": {"a": 3.559, "b": 7.083, "c": 9.31, "alpha": 77.7, "beta": 81.21, "gamma": 88.61}, "sites": [["K", "1a", 0, 0, 0], ["Ag", "1a", 0.1098, 0.3612, 0.6753], ["Ag", "1a", 0.2016, 0.8252, 0.6179], ["Ag", "1a", 0.4943, 0.5013, 0.9981], ["Ag", "1a", 0.7599, 0.1755, 0.3781], ["Ag", "1a", 0.879, 0.6389, 0.3229], ["F", "1a", 0.1661, 0.703, 0.8574], ["F", "1a", 0.1737, 0.9388, 0.3686], ["F", "1a", 0.3179, 0.3947, 0.4045], ["F", "1a", 0.4785, 0.726, 0.1318], ["F", "1a", 0.515, 0.2748, 0.8659], ["F", "1a", 0.6597, 0.6033, 0.5894], ["F", "1a", 0.7755, 0.0685, 0.621], ["F", "1a", 0.8157, 0.2964, 0.1408]]}}, "notes_on_the_results": {"notes": ["DFT reaches this structure both by itself and after a learned potential has taken the relaxation's first steps. No distortion of lower symmetry was looked for, except any that an order of spins or orbitals brings, so the crystal may be unstable against one.", "The crystal's relaxation moved far from the starting structure.", "Through their 7 F, Ag1 and Ag5 each share faces with 2 Ag, edges with 6 Ag, and corners with 6 Ag. Through their 6 F, Ag2 and Ag4 each share edges with 8 Ag, and corners with 6 Ag (Ag–F–Ag 112 to 174°). Through its 6 F, Ag3 shares edges with 2 Ag, and corners with 8 Ag (Ag–F–Ag 106 to 143°). That count leaves out K.", "The AgF in the mixture lies 20 meV per atom below a measured form, which is in space group Fm-3m (COD 9008598).", "No other structure of this formula was found to lie lower.", "Without a U, the gap in r²SCAN of a compound with moments on an open d shell can be several times too narrow."]}, "run_times": {"relaxation_and_ground_state": ["The learned potential PET-MAD, first guess at the structure, which DFT may not use (14 atoms): 15 s on 4 vCPUs (AMD EPYC).", "r²SCAN single point, 25 runs: from 7 s (14 atoms, 56 k-points, spin-polarised) to 2.7 min (28 atoms, 245 k-points, spin-polarised) on 16 vCPUs, summing to 14 min.", "r²SCAN relaxation, 5 runs (spin-polarised): from 13 s (14 atoms, 84 k-points, 2 steps) to 71 s (14 atoms, 220 k-points, 11 steps) on 16 vCPUs, summing to 3.7 min.", "r²SCAN single point with band energies, 2 runs (28 atoms, 245 k-points, spin-polarised): 3.0 min (bands at 29 k-points) and 6.2 min (bands at 190 k-points) on 16 vCPUs (Intel Xeon).", "Together these used 7.1 vCPU-hours."]}}